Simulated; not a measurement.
{"formula": "Sc4CSeS2", "space_group": "P2/m", "property": "optical response and colour of a metal", "method": {"name": "r²SCAN", "program": "dft", "known_error": "In our tests on 21 metals, its reflectance near 633 nm missed the measured one by 4 percentage points in the median, but by 19 to 28 in copper, TiN and AuAl₂, and in an earlier test by 38 in VN."}, "notes": ["The spectrum is that of independent particles, without local fields or spin–orbit coupling. The free electrons' damping isn't calculated, but taken as 0.1 eV. The transitions between bands are smeared by 0.1 eV, and their lifetimes, which would smooth peaks and dips, are left out.", "A reflectance is a flat surface's at normal incidence, and the colour is that of its mirror reflection in daylight. They and ε are means over polarisations. The film is free-standing and has that mean ε, and the sunlight is AM1.5G. The sphere is far smaller than the wavelength, and a value for a range is a mean over photon energy. The dip is the lowest clear local minimum from 390 to 750 nm, and its place is only rough.", "The lowest plasmon is taken as the first energy at which ε₁ rises through zero with an ε₂ under 2, or under 5 if that zero is sharp. The strongest peak of energy loss can lie far higher. Over 8 eV ε₁ often grazes zero, so the plasmon can be many eV wide, and another zero could have counted. Its energy hasn't been tested against measurement."], "structure": {"cell": {"a": 6.296, "b": 3.594, "c": 6.432, "beta": 109.01}, "sites": [["Sc", "2m", 0.2344, 0, 0.7867], ["Sc", "2n", 0.2179, 0.5, 0.2111], ["C", "1a", 0, 0, 0], ["Se", "1f", 0, 0.5, 0.5], ["S", "1e", 0.5, 0.5, 0], ["S", "1g", 0.5, 0, 0.5]], "relaxed_in": "r²SCAN", "starting_structure": "a calculated one from the Alexandria database"}, "values": {"unscreened_plasma_energy_of_free_electrons_eV": 3.32, "least_unscreened_plasma_energy_over_polarisations_eV": 2.68, "polarisation_of_plasmon_and_onset": "in the direction in which the crystal conducts best", "lowest_plasmon_eV": 18.94, "interband_onset_eV": null, "reflectance_percent": {"450 nm": 29, "550 nm": 27, "633 nm": 21, "650 nm": 21}, "permittivity_at_633_nm": {"ε1": 4.2, "ε2": 4.4}, "dip_in_reflectance": {"wavelength_nm": 650, "reflectance_percent": 21}, "interband_ε2": {"0.5 eV": 33, "0.75 eV": 14, "1 eV": 8.3, "1.25 eV": 5.3, "1.5 eV": 6.6, "2 eV": 4.2, "3 eV": 5.9, "5 eV": 9.5}, "colour_CIELAB": {"L*": 58, "a*": -7, "b*": -5, "C*": 8}, "sunlight_absorbed_by_an_opaque_piece_percent": 61, "daylight_through_a_10_nm_film_percent": 56, "width_of_hyperbolic_range_eV": 0.23, "absorption_of_a_small_sphere_in_water_um2_per_um3": {"400 to 700 nm": 14, "700 to 1350 nm": 15}, "mean_interband_ε2_from_800_to_2500_nm": 11}, "ground_state": {"method": "r²SCAN", "program": "dft", "energy_above_hull_meV_per_atom": 50, "magnetic_order": "none"}, "notes_on_the_results": {"notes": ["The free electrons' plasma energy is 3.32 eV (3.7 at 6° from a, 3.5 along b and 2.7 nearly perpendicular to the ab plane). The plasmon is given for light polarised in the direction in which the crystal conducts best. That polarisation's ε₁ first rises through zero at 1.72 eV, but with an ε₂ of 3.7 that is too damped to count as a plasmon. With such a loss a zero counts only if its width is under a fifth of its energy, and this one's width is 0.50 eV. The lowest zero that is sharp, or has little loss, is the plasmon at 18.94 eV.", "Up to 8 eV, the mean ε₂ of the transitions between bands has local peaks of 7.4 at 2.6 eV and 9.9 at 5.2 eV. For light polarised in the direction in which the crystal conducts best, the ε₂ of the transitions between bands is already over 1 at 0.3 eV, the lowest energy that is looked at, so no onset is given. A clear window, in which it stays under 1 just above the plasmon, is looked for only where the plasmon lies under 5 eV.", "At 633 nm, by axis, ε is 3.5 + 2.9i nearly perpendicular to the bc plane, 3.6 + 3.6i along b and 5.5 + 6.7i at 3° from c. Depending on the polarisation, the reflectance runs from 15 to 30%, a contrast of 14 points by the unrounded values.", "Between 0.5 and 5 eV, a small sphere of it in water absorbs with its most prominent peak at 1.60 eV, where its cross-section for each volume is 22 μm² per μm³ and ε is −0.77 + 3.9i for the polarisation that absorbs most. By 5 eV that cross-section has risen further, to 31. The sphere's plasmon needs ε₁ near −3.5 and a small ε₂.", "From 1.15 eV to 1.38 eV the crystal is hyperbolic: ε₁ is negative for one polarisation and positive for another, and in both larger in size than ε₂. The loss matters least at 1.23 eV, where ε is −8.7 + 5.9i along b and 6.6 + 4.4i nearly perpendicular to the ab plane. Its lower end is set by the positive ε₁, and just beyond it ε is 4.6 + 4.6i nearly perpendicular to the ab plane. Its upper end is set by the negative ε₁, and just beyond it ε is −4.2 + 4.4i along b."]}, "run_times": {"this_property": ["r²SCAN single point with independent-particle optics (8 atoms, 420 k-points, 210-point k-mesh for the optics, 101 bands, k·p interpolation between the k-points): 2.1 min on 4 vCPUs (Intel Xeon)."]}}